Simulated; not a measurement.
{"formula": "GdPtGe", "space_group": "Pnma", "property": "magnetic ground state among collinear orders", "method": {"name": "r²SCAN", "program": "dft", "known_error": "On compounds whose moments are Gd's in our tests, it told rightly whether a magnet has a net moment or is an antiferromagnet in 74 of 88, and gave a net moment to 14 of the 68 antiferromagnets."}, "notes": ["The moments are spins alone, and a site's is that within a sphere whose radius is about 0.4 of its atom's shortest bond.", "The values with spin–orbit coupling rest on a further run, with no atom moved and the spins started along c. All the others leave it out.", "A real form can lie above another if it is made at high pressure or temperature. DFT can also misrank two forms, as r²SCAN puts rutile above anatase, and hcp Co above bcc.", "r²SCAN can choose the wrong magnetic order in a metal."], "caution": "Some of these results are doubtful; see the notes after them.", "structure": {"cell": {"a": 7.118, "b": 4.382, "c": 7.609}, "sites": [["Gd", "4c", 0.004, 0.25, 0.2044], ["Pt", "4c", 0.2956, 0.25, 0.9159], ["Ge", "4c", 0.1888, 0.25, 0.5881]], "relaxed_in": "r²SCAN", "starting_structure": "a calculated one from the Materials Project"}, "values": {"magnetic_order": "antiferromagnetic", "kind_of_order_is_decided_in_this_method": true, "net_moment_μB_per_formula_unit": 0.0, "site_moments_μB": {"Gd": [7.06, -7.06]}, "with_spin_orbit": {"sizes_of_spin_moments_μB": {"Gd": 7.03}}, "without_it_on_the_same_k_points": {"sizes_of_spin_moments_μB": {"Gd": 7.06}}, "list_of_orders": [{"order": "the ground state's order (spins opposed in none of the Gd–Gd pairs at 3.63 Å and half at 3.81 Å)", "energy_meV_per_magnetic_atom": -8.8}, {"order": "spins opposed in half of the Gd–Gd pairs at 3.63 Å and half at 3.81 Å", "energy_meV_per_magnetic_atom": -7.3}, {"order": "spins opposed in none of the Gd–Gd pairs at 3.63 Å and all at 3.81 Å", "energy_meV_per_magnetic_atom": -6.5}, {"order": "spins opposed in half of the Gd–Gd pairs at 3.63 Å and none at 3.81 Å", "energy_meV_per_magnetic_atom": -6.1}, {"order": "spins opposed in all of the Gd–Gd pairs at 3.63 Å and none at 3.81 Å", "energy_meV_per_magnetic_atom": -5.5}, {"order": "parallel spins", "energy_meV_per_magnetic_atom": 0}]}, "measured": ["The measured magnetic order is antiferromagnetic, at low temperature (quoted by Gupta and Suresh, arXiv:1408.3238, 2014).", "A real order can be non-collinear, or repeat over a longer distance than any of the few arrangements that are calculated."], "ground_state": {"method": "r²SCAN", "program": "dft", "energy_above_hull_meV_per_atom": 14}, "notes_on_the_results": {"notes": ["By their coarse meshes of k-points, the list's energies can be several meV off.", "The crystal lies 14 meV per atom above another structure of this formula, one built by analogy with a form of SmPtGe, in space group Pmmn.", "Spins are parallel out to 3.63 Å, and opposed in half of the Gd–Gd pairs at 3.81 Å and in all at 4.38 Å. The spins form (010) layers 2.2 Å apart, two up and two down.", "This is the lowest state found from 11 collinear starts. The list's distances and energies, per Gd, are from rougher runs with fewer k-points, on the structure relaxed from parallel spins. With the full k-points, and relaxed only where that promised a gain, this state lies 7.2 meV per Gd below parallel spins. The list leaves out further states, from −4.0 up."]}}